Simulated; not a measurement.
{"formula": "ScPtIn", "space_group": "P-62m", "property": "orbital make-up of the electronic states", "method": {"name": "r²SCAN, with Löwdin's projections of the states", "program": "our DFT code", "known_error": "In our tests on 61 crystals, our DFT code and VASP agreed within 0.05 eV on a centre and 1 point on a share nine times in ten, but another choice of orbitals often changes a share by 10 to 60% of itself, and typically moves a centre by 0.1 eV, or by 0.3 for an early metal's d and 0.7 for a metal's p."}, "notes": ["Our DFT code projects the states on free atoms' orbitals, made orthogonal by Löwdin's method, and our own script averages over energy, so counts and shares are approximate.", "A shell's centre is the mean energy of the middle 80% of its filled states, over all its element's atoms, and its marks are the means around their 10% and 90% points. Its count includes its share of the bonds, so a formally empty shell has one too.", "Energies are from the Fermi level, and states are counted down to −12 eV, or −17 for Sc 3d, In 5s and In 5p. A shell may have gaps between its marks, so its centre is a mean and needn't be a level. Weight in a distant band can pull a mark far out, and the centre too.", "Densities of states are of both spins, and are converged to about 5%, except beside narrow peaks and in dips. Those at the Fermi level are averaged over about 0.1 eV, so beside a steep edge they take in its tail.", "The rest of the states lies in shells that aren't named, such as most elements' outer s, or in no orbital, as between the atoms. Most metals' empty p shells aren't projected on, so their neighbours' counts and shares take in part of that weight.", "The d shell of Sc is wide enough to take in part of the neighbours' states, so its weight in the filled states and at the Fermi level can be too high.", "These states are calculated without spin–orbit coupling, which would split In 5p and Pt 5d."], "caution": "The crystal's structure or ground state is in some doubt; see the notes after the results.", "structure": {"cell": {"a": 7.562, "c": 3.527}, "sites": [["Sc", "3f", 0.3994, 0, 0], ["Pt", "1a", 0, 0, 0], ["Pt", "2d", "1/3", "2/3", 0.5], ["In", "3g", 0.7274, 0, 0.5]], "relaxed_in": "r²SCAN", "starting_structure": "a calculated one from the Materials Project"}, "values": {"filled_shells": {"Sc 3d": {"electrons_per_atom": 1.8, "centre_eV": -2.16, "lower_mark_eV": -5.2, "upper_mark_eV": -0.2}, "Pt 5d": {"electrons_per_atom": 9.0, "centre_eV": -3.46, "lower_mark_eV": -4.6, "upper_mark_eV": -2.2}, "In 5s": {"electrons_per_atom": 1.2, "centre_eV": -6.09, "lower_mark_eV": -8.4, "upper_mark_eV": -1.8}, "In 5p": {"electrons_per_atom": 2.4, "centre_eV": -2.92, "lower_mark_eV": -6.3, "upper_mark_eV": -0.3}}, "states_at_the_fermi_level_per_eV_per_atom": 0.75, "mean_states_per_eV_per_atom_in_ranges_from_the_fermi_level": {"−1.5 to 0 eV": 0.53, "−0.3 to 0 eV": 0.66, "0 to 0.3 eV": 0.52, "0 to 1.5 eV": 0.43}, "shares_at_the_fermi_level_percent": {"Sc 3d": 46, "In 5p": 32, "Pt 5d": 10, "In 5s": 1, "the rest": 11}, "states_at_the_fermi_level_per_eV_per_atom_of_its_element": {"Sc 3d": 1.04, "Pt 5d": 0.22, "In 5s": 0.024, "In 5p": 0.71}}, "ground_state": {"method": "r²SCAN", "program": "our DFT code", "energy_above_hull_meV_per_atom": 0, "magnetic_order": "none"}, "notes_on_the_results": {"notes": ["Within 1.5 eV of the Fermi level the density of states, per eV and atom and averaged over about 0.1 eV, is highest (1.00) at the upper end of that range. Within 1.5 eV of the Fermi level it is lowest (0.20) at +0.70 eV.", "The remaining notes are on the crystal's structure and ground state.", "Learned potentials relaxed some other structures of this formula and put them higher, and DFT didn't calculate them, so one may still be lower."]}, "run_times": {"this_property": ["Our DFT code, r²SCAN single point with density of states (9 atoms, 360 k-points, 1,900-point k-mesh for the density of states): 23 s on 16 vCPUs (Intel Xeon)."]}}